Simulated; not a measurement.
{"material": "amorphous Ta₈₅W₁₅ oxide", "family": "optical oxide films and glasses", "design": {"base": "Ta", "second": "W", "second_percent": 15, "third": null, "third_percent": 0, "fourth": null, "fourth_percent": 0}, "nominal_atomic_percent": {"O": 72.03, "Ta": 23.78, "W": 4.2}, "method": "One cell of this glass, which learned potentials quenched from the melt and DFT then relaxed. One cell's values scatter about the glass's. Springs kept the hot anions from pairing. So fast a quench leaves more disorder than a real glass has, and the composition may really crystallise or unmix. VASP then calculated the cells in r²SCAN+rVV10 at one k-point, without spin. A learned potential proposes how the ions follow a strain or a field, and directions in which it slides are pinned. That can leave one cell's modulus a fifth too high. The moduli are Voigt's averages, an upper bound. Neighbours are counted within 1.32 times the cation's usual distance to its three nearest anions, and their means are over the cations. The mean bond length averages each kind of bond's median. The formation energy is from the elements' crystals and molecules, with no correction. The electrons' responses are plain r²SCAN's. The spectrum is of independent electrons on a finer mesh, with the empty bands raised by HSE06's shift. Tauc's line is fitted where α is 30,000 to 200,000 per cm, and no gap is given where it ends well below the cells' lowest transitions. The index is at 633 nm, from ε∞ in a finite field, with that spectrum's dispersion.", "check_against_measurements": {"summary": "Against measurements on dense films and bulk glasses of oxides and oxynitrides, this method's mean error, and its root-mean-square error in a change, were: density 1% low and 5% (45 cases); Young's modulus 18% low and 21% (29 cases); index 1% high and 3% (34 cases); dielectric constant κ 3% low and 37% (76 cases); Tauc gap 13% low and 23% (31 cases, and 1 with no value). Over amorphous materials of all sorts, they were 1% high and 2% for 50 bond lengths, and 1% high and 13% for 53 coordination numbers. No formation energy or thermal conductivity was compared.", "properties": {"density": {"bar": "met", "least_change_taken_as_resolved": "12%"}, "Young's modulus": {"bar": "missed, with an error in a change of 21% (23% among films), against a bar of 11% and 64% for predicting no change", "least_change_taken_as_resolved": "26%"}, "refractive index": {"bar": "missed, with an error in a change of 4.1% among films, against a bar of 3.5% and 19% for predicting no change", "least_change_taken_as_resolved": "7%"}, "dielectric constant κ": {"bar": "missed, with an error in a change of 37% (45% among films), against a bar of 15% and 90% for predicting no change", "least_change_taken_as_resolved": "57%"}, "Tauc gap": {"bar": "missed, with an error in a change of 23%, against a bar of 9% and 39% for predicting no change", "least_change_taken_as_resolved": "26%"}, "mean bond length": {"bar": "missed, with an error in a change of 2.7% among films, against a bar of 2% and 22% for predicting no change", "least_change_taken_as_resolved": "4%"}, "mean coordination number": {"bar": "missed, with an error in a change of 13% (15% among films), against a bar of 10% and 69% for predicting no change", "least_change_taken_as_resolved": "17%"}}}, "atoms_in_the_cell": {"O": 72, "Ta": 24, "W": 4}, "density_g_per_cm3": 6.916, "youngs_modulus_gpa": 78.32, "mean_coordination": 5.393, "mean_bond_length_angstrom": 1.932, "formation_energy_ev_per_atom": -2.893, "static_dielectric_constant": 19.549, "refractive_index": 2.053, "tauc_gap_ev": 4.197, "bulk_modulus_gpa": 61.614, "shear_modulus_gpa": 30.4, "electronic_dielectric_constant": 4.027, "hse06_gap_between_levels_at_gamma_ev": 3.966, "failures": [], "structure_from_the_learned_potential": {"cubic_cell_side_angstrom": 11.506, "positions_angstrom": {"O": [[4.498, 8.5, 6.546], [3.25, 0.164, 2.465], [9.185, 4.66, 1.436], [6.5, 1.246, 3.89], [0.619, 10.79, 2.196], [1.711, 1.418, 0.732], [10.166, 1.72, 11.253], [1.067, 8.599, 5.494], [5.776, 9.367, 0.385], [7.967, 3.428, 10.777], [2.239, 4.684, 10.165], [1.413, 2.495, 3.3], [9.131, 5.102, 7.737], [10.182, 3.879, 3.821], [3.977, 6.161, 8.223], [4.398, 2.464, 3.486], [9.776, 1.279, 5.086], [10.197, 4.894, 10.059], [11.203, 0.933, 7.419], [3.115, 9.745, 0.492], [1.663, 6.146, 1.181], [9.358, 8.509, 11.456], [10.887, 6.679, 6.557], [0.825, 0.105, 4.829], [10.771, 9.59, 6.977], [5.326, 11.257, 5.505], [7.235, 3.598, 3.016], [4.014, 11.359, 9.493], [2.354, 1.823, 8.139], [7.156, 8.493, 7.753], [8.432, 2.667, 6.916], [0.574, 2.678, 5.704], [0.672, 9.641, 9.223], [9.49, 10.037, 9.272], [4.655, 2.585, 10.016], [0.571, 8.518, 0.277], [11.005, 8.882, 3.752], [10.901, 10.84, 11.204], [0.779, 6.189, 4.179], [2.036, 8.573, 2.725], [5.959, 3.256, 5.866], [5.024, 9.641, 3.022], [6.411, 5.999, 6.945], [7.073, 7.29, 0.32], [8.907, 8.371, 5.644], [3.164, 3.556, 1.253], [6.541, 3.966, 8.65], [8.121, 4.859, 5.218], [1.935, 7.772, 7.835], [5.576, 0.573, 1.316], [2.096, 10.893, 7.08], [7.344, 6.424, 3.105], [8.43, 10.92, 6.881], [7.911, 10.841, 11.395], [5.088, 1.401, 7.383], [5.412, 5.467, 10.867], [0.709, 5.225, 8.126], [9.64, 6.674, 3.901], [5.916, 3.09, 0.826], [8.133, 1.511, 1.555], [9.768, 7.678, 8.691], [0.109, 3.732, 0.597], [4.139, 7.349, 1.286], [10.688, 1.482, 2.4], [8.777, 1.098, 8.919], [5.349, 7.999, 9.52], [0.256, 6.97, 9.792], [8.086, 9.161, 2.521], [2.983, 7.307, 10.54], [2.974, 9.966, 4.646], [6.377, 8.428, 4.767], [3.188, 1.587, 5.573]], "Ta": [[10.944, 8.688, 10.278], [4.743, 9.617, 4.968], [9.397, 1.053, 6.973], [1.135, 9.897, 3.849], [5.493, 7.425, 7.71], [9.729, 3.719, 11.444], [7.968, 7.955, 3.999], [11.047, 2.298, 4.119], [5.235, 7.354, 11.295], [0.089, 0.615, 1.017], [8.903, 9.149, 7.417], [2.316, 6.364, 9.04], [9.273, 0.101, 10.37], [5.095, 1.715, 5.217], [6.114, 3.781, 10.49], [2.268, 8.041, 0.966], [2.892, 2.027, 2.395], [7.341, 4.241, 6.852], [1.498, 1.166, 6.389], [1.776, 4.495, 0.422], [1.077, 9.391, 7.376], [7.742, 9.049, 0.675], [4.506, 10.527, 1.5], [8.528, 4.885, 3.361]], "W": [[10.576, 5.918, 8.43], [6.621, 1.985, 2.164], [3.999, 1.401, 8.773], [11.197, 7.28, 4.87]]}}, "structure_relaxed_by_dft": {"cubic_cell_side_angstrom": 11.436, "positions_angstrom": {"O": [[4.426, 8.452, 6.549], [2.96, 11.359, 2.624], [9.165, 4.653, 1.412], [6.464, 1.149, 3.911], [0.469, 10.728, 2.163], [1.775, 1.289, 0.66], [10.053, 1.693, 11.161], [1.119, 8.594, 5.434], [5.671, 9.354, 0.422], [7.926, 3.34, 10.73], [2.276, 4.621, 10.119], [1.499, 2.407, 3.213], [9.085, 5.084, 7.666], [10.241, 3.912, 3.787], [3.967, 6.103, 8.181], [4.433, 2.374, 3.469], [9.756, 1.29, 5.002], [10.132, 4.909, 9.992], [11.152, 0.992, 7.385], [3.004, 9.666, 0.47], [1.664, 6.029, 1.214], [9.28, 8.483, 11.369], [10.875, 6.674, 6.522], [0.841, 0.201, 4.791], [10.731, 9.548, 6.917], [5.343, 11.164, 5.601], [7.332, 3.46, 3.047], [3.988, 11.23, 9.463], [2.359, 1.858, 8.148], [7.12, 8.455, 7.704], [8.41, 2.671, 6.832], [0.639, 2.741, 5.652], [0.686, 9.594, 9.161], [9.423, 9.983, 9.165], [4.662, 2.511, 10.063], [0.512, 8.422, 0.286], [10.969, 8.901, 3.741], [10.79, 10.772, 11.088], [0.822, 6.226, 4.114], [2.03, 8.535, 2.722], [5.934, 3.261, 5.838], [5.034, 9.697, 3.03], [6.392, 5.982, 6.92], [6.998, 7.269, 0.285], [8.891, 8.275, 5.583], [3.214, 3.421, 1.214], [6.523, 3.944, 8.62], [8.101, 4.881, 5.188], [1.953, 7.716, 7.778], [5.015, 0.814, 1.354], [2.111, 10.877, 7.069], [7.325, 6.352, 3.027], [8.375, 10.855, 6.747], [7.746, 10.752, 11.216], [5.107, 1.416, 7.413], [5.356, 5.464, 10.777], [0.74, 5.145, 8.074], [9.628, 6.647, 3.807], [5.906, 3.212, 0.911], [7.819, 1.263, 1.494], [9.708, 7.633, 8.645], [0.142, 3.588, 0.543], [4.099, 7.319, 1.333], [10.609, 1.562, 2.319], [8.677, 1.086, 8.802], [5.268, 8.038, 9.47], [0.287, 6.93, 9.683], [8.018, 9.134, 2.511], [2.96, 7.244, 10.505], [2.991, 9.924, 4.692], [6.324, 8.312, 4.751], [3.208, 1.599, 5.58]], "Ta": [[10.854, 8.658, 10.186], [4.757, 9.557, 4.97], [9.35, 1.059, 6.879], [1.204, 9.932, 3.792], [5.44, 7.397, 7.691], [9.694, 3.71, 11.353], [7.919, 7.882, 3.942], [11.066, 2.288, 4.059], [5.139, 7.326, 11.227], [0.074, 0.627, 0.952], [8.851, 9.109, 7.34], [2.287, 6.285, 8.981], [9.15, 0.114, 10.273], [5.097, 1.675, 5.257], [6.082, 3.763, 10.472], [2.201, 7.923, 0.975], [2.972, 1.832, 2.325], [7.295, 4.245, 6.83], [1.499, 1.219, 6.394], [1.816, 4.371, 0.441], [1.116, 9.343, 7.306], [7.66, 9.008, 0.661], [4.371, 10.456, 1.482], [8.563, 4.853, 3.356]], "W": [[10.538, 5.897, 8.338], [6.467, 2.001, 2.229], [3.991, 1.369, 8.785], [11.15, 7.303, 4.81]]}}, "run_times": ["melt and quench on the learned potential PET-MAD-S 1.6, 6 runs (100 to 104 atoms): 4,443 to 10,990 s each on 4 vCPUs (AMD EPYC, Intel Xeon).", "r²SCAN+rVV10 relaxation in VASP, 6 runs (100 to 104 atoms): 569 to 2,565 s each on 16 vCPUs (Intel Xeon).", "r²SCAN response to a field in VASP, 4 runs (100 to 104 atoms): 1,861 to 3,701 s each on 16 vCPUs (AMD EPYC, Intel Xeon).", "r²SCAN response to a field in VASP (again, by damped steps, as the Born charges had missed their sum rule), 3 runs (100 to 104 atoms): 2,535 to 6,365 s each on 16 vCPUs (AMD EPYC).", "r²SCAN+rVV10 force constants in VASP, 4 runs (100 to 104 atoms): 573 to 990 s each on 16 vCPUs (AMD EPYC, Intel Xeon).", "r²SCAN+rVV10 elastic constants in VASP, 6 runs (100 to 104 atoms): 795 to 1,537 s each on 16 vCPUs (AMD EPYC, Intel Xeon).", "HSE06 levels in VASP, 4 runs (100 to 104 atoms): 262 to 380 s each on 16 vCPUs (AMD EPYC, Intel Xeon).", "r²SCAN optical spectrum in VASP, 4 runs (100 to 104 atoms): 622 to 980 s each on 16 vCPUs (AMD EPYC, Intel Xeon)."]}